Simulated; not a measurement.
{"formula": "KMnO4", "space_group": "Pnma", "property": "surface energy and band edges", "of": {"face": "(1 0 0)", "termination": "KO, with O at 0.78 Å beneath it as cut"}, "method": {"name": "r²SCAN on a slab, with HSE06 for the band edges that are marked so", "program": "dft", "known_error": "In our tests on ten faces, ionisation energies were on average 0.4 eV off in HSE06 and 0.8 in r²SCAN, and up to 1.1 and 1.7 too low (MgO), and seven faces' affinities 0.3 and 0.4 eV off on average, and up to 0.9 and 1.2; the surface energy is untested."}, "notes": ["The band edges are the crystal's own, and leave out the face's states in the gap.", "The cut breaks 24.1 K–O (2.76 to 3.18 Å) bonds per nm², for the two new faces together.", "The slab is bare and stoichiometric. A learned potential (PET-OMat) chose its cut and starting positions, from which r²SCAN relaxed it, with its middle held. A reconstruction may have been missed.", "The remaining notes are on the crystal's structure and ground state.", "The gap in r²SCAN is typically 20 to 30% too narrow, by our tests."], "values": {"surface_energy_J_per_m2": 0.22, "ionisation_energy_eV": 7.09, "electron_affinity_eV": 4.84, "ionisation_energy_hse06_eV": 7.83, "electron_affinity_hse06_eV": 4.5, "gap_at_face_eV": 2.11, "filled_surface_states_above_valence_top_eV": 0.14, "tensile_surface_stress_averaged_over_directions_N_per_m": 0.1, "outer_atoms_move_out_from_slab_middle_A": {"K": -0.22, "O": -0.25}}, "structure": {"cell": {"a": 9.041, "b": 5.645, "c": 7.362}, "sites": [["K", "4c", 0.1817, 0.25, 0.1571], ["Mn", "4c", 0.0625, 0.25, 0.6925], ["O", "4c", 0.1869, 0.25, 0.5394], ["O", "4c", 0.4025, 0.25, 0.8973], ["O", "8d", 0.081, 0.0192, 0.8164]], "relaxed_in": "r²SCAN", "starting_structure": "a measured one from the Crystallography Open Database", "slab": {"atoms": 72, "thickness_A": 27.1, "surface_cell": {"a": 5.65, "b": 7.36, "gamma": 90.0}}}, "ground_state": {"method": "r²SCAN", "program": "dft", "energy_above_hull_meV_per_atom": 25, "magnetic_order": "none"}, "notes_on_the_results": {"notes": ["Another cut of this face gives 0.26 J/m²."]}, "run_times": {"this_property": ["The learned potential PET-OMat, first guess at the structure, which DFT may not use (24 atoms): 16 s on 4 vCPUs (AMD EPYC).", "The learned potential PET-OMat, screening and relaxations of candidate slabs, 3 runs (at most 128 atoms): from 3.4 min (1 face) to 14 min (12 faces) on 16 vCPUs, summing to 21 min.", "r²SCAN relaxation in a fixed cell, 8 runs (cell with vacuum): from 13 s (48 atoms, 9 k-points, 6 steps) to 2.2 min (120 atoms, 6 k-points, 6 steps) on 16 vCPUs, summing to 5.0 min.", "r²SCAN single point, 10 runs (cell with vacuum): from 6 s (48 atoms, 6 k-points) to 33 s (120 atoms, 6 k-points) on 16 vCPUs, summing to 3.1 min.", "r²SCAN single point, 5 runs: from 17 s (24 atoms, 48 k-points) to 58 s (48 atoms, 6 k-points, cell with vacuum) on 4 vCPUs (Intel Xeon), summing to 2.4 min.", "r²SCAN single point with band energies, 4 runs (cell with vacuum): from 33 s (72 atoms, 12 k-points, bands at 18 k-points) to 76 s (120 atoms, 6 k-points, bands at 14 k-points) on 16 vCPUs, summing to 3.4 min.", "r²SCAN single point with band energies, 2 runs (24 atoms, bands at 1 k-point): 12 s (24 k-points) and 14 s (36 k-points) on 4 vCPUs (Intel Xeon).", "HSE06 single point with band energies (24 atoms, 36 k-points, bands at 4 k-points): 22 s on 16 vCPUs (AMD EPYC).", "HSE06 single point, 4 runs (cell with vacuum): from 37 s (48 atoms, 6 k-points) to 79 s (72 atoms, 2 k-points) on 16 vCPUs, summing to 3.8 min.", "Together these used 10 vCPU-hours.", "These runs were for 4 cuts of its faces together."]}}